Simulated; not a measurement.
{"formula": "InN", "space_group": "P6_3mc", "property": "a first look at the mean thermal expansion and, from orthorhombic up, each axis's", "method": {"name": "quasi-harmonic phonons in a learned potential, starting from the crystal as relaxed in r²SCAN", "program": "the learned potential PET-OMat", "settings": {"potential": "PET-OMat"}, "run_in": "PET-OMat", "by_quantity": ["bulk modulus: PET-OMat, Reuss's bound at 300 K, on a structure that the potential relaxed and DFT didn't", "Grüneisen parameter: PET-OMat, quasi-harmonic to first order, on a structure that the potential relaxed and DFT didn't, at 300 K", "heat capacity: PET-OMat, quasi-harmonic to first order, at constant pressure, on a structure that the potential relaxed and DFT didn't, at 300 K", "linear thermal expansion: PET-OMat, quasi-harmonic to first order, on a structure that the potential relaxed and DFT didn't, at 300 K; a mean over directions", "mean linear thermal expansion: PET-OMat, quasi-harmonic to first order, on a structure that the potential relaxed and DFT didn't; a mean over directions"], "in_general": "The potential, not DFT, relaxes the crystal, whose phonons are calculated with it pulled and pushed. Grüneisen's relation gives the expansion, at the volume of 0 K. A potential's phonons can change erratically with strain. Which axis expands most is often wrong. The potential gives the forces and stresses. Our own scripts relax the crystal and take its compliance and force constants by finite differences, phonopy interpolates those, and the scripts sum over the modes.", "caveats": ["This first-order formula was chosen here over the full quasi-harmonic one because it matched measured expansions better, and this crystal may have been among those compared."]}, "caution": "Some of these results are doubtful; see the notes after them.", "values": {"mean_linear_thermal_expansion_at_300_K_by_a_learned_potential_in_10⁻⁶/K": 5.2, "mean_linear_thermal_expansion_from_300_to_1000_K_by_a_learned_potential_in_10⁻⁶/K": 6.6, "mean_Grüneisen_parameter_at_300_K_by_a_learned_potential": 0.88, "thermal_pressure_coefficient_at_300_K_by_a_learned_potential_in_MPa/K": 1.8, "Reuss_bulk_modulus_at_300_K_by_a_learned_potential_in_GPa": "114.7 (and 120.4 at 0 K without vibrations)", "heat_capacity_at_constant_pressure_at_300_K_by_a_learned_potential_in_J/(K·mol_of_atoms)": 20.1, "thermal_expansion_along_a_at_300_K_by_a_learned_potential_in_10⁻⁶/K": 4.5, "thermal_expansion_along_b_at_300_K_by_a_learned_potential_in_10⁻⁶/K": 4.5, "thermal_expansion_along_c_at_300_K_by_a_learned_potential_in_10⁻⁶/K": 6.6}, "structure": {"cell": {"a": 3.548, "c": 5.722}, "sites": [["In", "2b", "1/3", "2/3", 0], ["N", "2b", "1/3", "2/3", 0.3794]], "relaxed_in": "r²SCAN", "starting_structure": "a measured one from the Crystallography Open Database"}, "notes_on_the_results": {"notes": ["Thermal expansion, quasi-harmonic to first order, in the learned potential PET-OMat, which learned PBE. The potential itself relaxed the crystal, to 16.08 Å³ per atom, and every value here is for that structure, which DFT didn't relax. The phonons are on a dense mesh, with the crystal pulled and pushed a little. The axes are those of its cell in P6_3mc, with a = 3.58 and c = 5.79 Å. The values along them are very unsure: the length of our pulls alone can part two equivalent directions by 10 × 10⁻⁶/K, as it did when hcp Zr was treated as orthorhombic. It leaves out electrons, spins, defects, melting and other changes of phase, and any anharmonicity beyond the modes' shift with strain.", "At 300 K the mean linear coefficient is 5.2 × 10⁻⁶/K: 4.5 across c and 6.6 along c. The mean coefficient is 1.1 at 100 K, 3.6 at 200 K, 6.0 at 400 K, 6.4 at 500 K, 6.8 at 700 K, 7.1 at 1000 K and 7.2 at 1300 K, and averages 6.6 from 300 to 1000 K. The modes and the stiffness are kept as at 0 K, so a real crystal's coefficient usually rises further when hot.", "At 300 K the coefficient is the mean Grüneisen parameter, 0.88, times the heat capacity, 2.05 J/(K cm³), over three times the bulk modulus, 116.1 GPa by Reuss's bound, all at the volume that zero-point motion gives at 0 K. The first two multiply to the thermal pressure coefficient, by which the pressure rises at fixed volume: 1.80 MPa/K.", "The lower half of the modes, at 132 cm⁻¹ on average and with 95% of their kinetic energy on In, have a Grüneisen parameter of 0.41, and add 1.5 × 10⁻⁶/K to the mean coefficient. For the upper half (492 cm⁻¹, 95% on N) those are 1.57 and 3.7.", "If the cell were held, the thermal pressure would grow by 1.73 across c and 1.93 along c, in MPa/K. The compliances that turn that into strain, at the volume of 0 K, are S₁₁ + S₁₂ = 4.35, S₁₃ = −1.59 and S₃₃ = 6.26 per TPa.", "Zero-point motion changes the static crystal's volume by +0.66%, and warming to 300 K by a further +0.22%. That takes the bulk modulus from the static crystal's 120.4 GPa to 114.7. The heat capacity at 300 K is 20.0 J/(K·mol of atoms) at constant volume, and 20.1 at constant pressure."], "on_the_method": {"caveats": ["The phonons are on a dense mesh, with the crystal pulled and pushed a little. The axes are those of its cell in P6_3mc, with a = 3.58 and c = 5.79 Å. The values along them are very unsure: the length of our pulls alone can part two equivalent directions by 10 × 10⁻⁶/K, as it did when hcp Zr was treated as orthorhombic. It leaves out electrons, spins, defects, melting and other changes of phase, and any anharmonicity beyond the modes' shift with strain."]}}, "run_times": {"this_calculation": ["The learned potential PET-OMat, relaxation (4 atoms): 11 s on 4 vCPUs (AMD EPYC).", "The learned potential PET-OMat, relaxation, and quasi-harmonic phonons in supercells (4-atom unit cell): 63 s on 4 vCPUs (AMD EPYC).", "Together these used 4.9 vCPU-minutes."]}}